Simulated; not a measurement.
{"formula": "K2NaErBr6", "space_group": "P2_1/c", "property": "effective masses", "method": {"name": "r²SCAN+rVV10 without spin–orbit coupling or phonons, as the bare bands' conductivity masses, averaged over each edge's carriers at 300 K", "program": "Our DFT code and BoltzTraP2 26.3.1"}, "notes": ["A carrier's mass is the harmonic mean over directions.", "The distance to the next band is the least at one k-point, among the states within 0.1 eV of the edge.", "Real 4f levels, which are left out, can lie within the gap, and then take the place of a band edge.", "Coordinates of k are in the reciprocal axes of the conventional cell.", "The remaining notes are on the crystal's structure and ground state.", "Er is calculated as trivalent, with its 4f electrons held in the core, so their moment and levels are left out. Its PAW file is pslibrary's, regenerated with an added f projector that was set by agreement with VASP.", "The gap in r²SCAN+rVV10 is usually too narrow, but the 4f levels that are left out, above all Pr's and Tb's, can really lie inside a wide gap, and make the real one narrower still."], "caution": "Some of these results are doubtful; see the notes after them.", "values": {"electron_mass_mₑ": 7.2, "electron_masses_by_direction_mₑ": {"along b": 5.0, "at 4° from c": 8.7, "at 4° from the normal to the bc plane": 10}, "electron_density_of_states_mass_mₑ": 11, "effective_density_of_conduction_states_at_300_K_per_cm3": 8.5e+20, "conduction_bottom_at": "zone-boundary point k = (0.5, 0, 0)", "distance_to_the_next_conduction_band_eV": 0.0, "hole_mass_mₑ": 8.0, "hole_masses_by_direction_mₑ": {"at 11° from c": 5.5, "along b": 9.7, "at 11° from the normal to the bc plane": 11}, "hole_density_of_states_mass_mₑ": 8.1, "effective_density_of_valence_states_at_300_K_per_cm3": 5.8e+20, "valence_top_at": "Γ", "distance_to_the_next_valence_band_eV": 0.0}, "structure": {"cell": {"a": 7.385, "b": 7.944, "c": 12.977, "beta": 123.92}, "sites": [["K", "4e", 0.2171, 0.0862, 0.7495], ["Na", "2a", 0, 0, 0], ["Er", "2d", 0.5, 0, 0.5], ["Br", "4e", 0.1408, 0.1843, 0.448], ["Br", "4e", 0.2698, 0.7025, 0.4472], ["Br", "4e", 0.3638, 0.0252, 0.2553]], "relaxed_in": "r²SCAN+rVV10", "starting_structure": "a calculated one from the Alexandria database"}, "ground_state": {"method": "r²SCAN+rVV10", "program": "our DFT code", "energy_above_hull_meV_per_atom": 0, "magnetic_order_without_4f_moments": "none"}, "notes_on_the_results": {"notes": ["HSE06 puts the conduction bottom at Γ, so the electrons' masses may differ from these."], "on_the_method": {"known_error": "We have no test on bands as narrow as its electrons' and holes', whose masses depend strongly on the functional, and whose real carriers often hop as small polarons."}}, "run_times": {"this_property": ["Our DFT code, r²SCAN+rVV10 single point with band energies, 5 runs (20 atoms, 18 k-points): from 17 s (bands at 32 k-points) to 80 s (bands at 320 k-points) on 16 vCPUs (Intel Xeon), summing to 4.2 min.", "Our DFT code, r²SCAN+rVV10 single point with band energies (20 atoms, 18 k-points, bands at 1 k-point): 27 s on 4 vCPUs (Intel Xeon).", "BoltzTraP2, band interpolation and Boltzmann transport (20 atoms, 20 bands, 374 irreducible k-points): 6 s on 4 vCPUs (AMD EPYC).", "Together these used 69 vCPU-minutes."]}}